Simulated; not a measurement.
{"formula": "Ti2V2C3", "space_group": "C2/m", "property": "electric field gradients and quadrupole couplings", "method": {"name": "r²SCAN", "program": "dft", "known_error": "In our tests on 74 crystals, 83 quadrupole couplings of various elements lay typically 10% from the measured ones, and within 25% four times in five, though small ones can be far off."}, "notes": ["The gradients are for atoms at rest. Vzz is the tensor's principal value of largest size. A coupling is the size of eQVzz/h, for the isotope's tabulated quadrupole moment Q (Stone, IAEA, INDC(NDS)-0833, 2021). A site's number counts its element's sites in the structure's order."], "caution": "Some of these results are doubtful; see the notes after them.", "structure": {"cell": {"a": 10.065, "b": 3.021, "c": 5.115, "beta": 104.05}, "sites": [["Ti", "4i", 0.3807, 0, 0.1331], ["V", "4i", 0.1425, 0, 0.3521], ["C", "2a", 0, 0, 0], ["C", "4i", 0.2478, 0, 0.7437]], "relaxed_in": "r²SCAN", "starting_structure": "a calculated one from the Alexandria database"}, "values": {"sites": {"Ti": {"Vzz_1e21_V_per_m2": 3.27, "asymmetry": 0.17, "isotope": "49Ti", "quadrupole_coupling_size_MHz": 19.6, "highest_NQR_line_MHz": 4.18}, "V": {"Vzz_1e21_V_per_m2": -6.35, "asymmetry": 0.52, "Vzz_axis": "towards a neighbouring C", "isotope": "51V", "quadrupole_coupling_size_MHz": 7.98, "highest_NQR_line_MHz": 1.66}, "C1": {"Vzz_1e21_V_per_m2": -0.91, "asymmetry": 0.17}, "C2": {"Vzz_1e21_V_per_m2": -0.41, "asymmetry": 0.32}}}, "ground_state": {"method": "r²SCAN", "program": "dft", "energy_above_hull_meV_per_atom": 0, "magnetic_order": "none"}, "notes_on_the_results": {"notes": ["By Löwdin's projections, V's d orbitals hold 3.81 electrons, and dxy + dx²−y² − (dxz + dyz)/2 − dz² is +0.02, with z along the axis of Vzz. These counts move charge from anions to cations, so they compare only between sites with like neighbours, and to about 0.03 electron. A positive imbalance makes Vzz more positive, but uneven p orbitals, which aren't counted, often outweigh it.", "At Ti, C1 and C2, a coarser mesh of k-points may change the gradient by up to a quarter, or by 0.04 × 10²¹ V/m² where it is small."]}, "run_times": {"this_property": ["r²SCAN single point with electric field gradients, 2 runs (7 atoms): 14 s (5,488 k-points) and 14 s (2,940 k-points) on 16 vCPUs (AMD EPYC).", "r²SCAN single point (7 atoms, 1,250 k-points): 7 s on 16 vCPUs (AMD EPYC).", "Together these used 9.3 vCPU-minutes."]}}